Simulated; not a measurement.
{"formula": "Sr3Cu4Al2", "space_group": "C2/m", "property": "Bader charges", "method": {"name": "r²SCAN, with Bader's analysis of the density", "program": "our DFT code", "known_error": "In our tests on over 100 crystals, our DFT code's and VASP's mean charges of an element differed by 0.01 e in the median, and by about 0.3 e at most, in perchlorates, where our DFT code's match a calculation with all the electrons."}, "notes": ["Sites are numbered by element in the order of the structure's list, and are given only where an element's atoms differ by 0.05 e or more.", "A Bader charge is not an oxidation state: in a salt it's usually smaller, and in an alloy it also counts how the atoms share the space.", "Our own script averages the atoms' charges, and gives any maximum of the density on a bond between two like atoms of a non-metal or metalloid to those atoms.", "Electrons between the atoms, as in an electride, count as an atom's unless the density has a maximum there."], "values": {"mean_charges_e": {"Sr": 1.28, "Cu": -1.19, "Al": 0.47}, "charges_of_unlike_sites_e": {"Sr1": 1.33, "Sr2": 1.25}, "mean_basin_volumes_Å3": {"Sr": 21.5, "Cu": 24.8, "Al": 20.8}}, "structure": {"cell": {"a": 11.249, "b": 4.343, "c": 8.587, "beta": 101.8}, "sites": [["Sr", "2a", 0, 0, 0], ["Sr", "4i", 0.3772, 0, 0.6159], ["Cu", "4i", 0.0917, 0, 0.6521], ["Cu", "4i", 0.249, 0, 0.9192], ["Al", "4i", 0.3243, 0, 0.2096]], "relaxed_in": "r²SCAN", "starting_structure": "a calculated one from the Alexandria database"}, "ground_state": {"method": "r²SCAN", "program": "our DFT code", "energy_above_hull_meV_per_atom": 35, "magnetic_order": "none"}, "run_times": {"this_property": ["Our DFT code, r²SCAN single point with Bader charges (9 atoms, 480 k-points): 18 s on 16 vCPUs (AMD EPYC)."]}}